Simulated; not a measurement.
{"formula": "Pd4SbP", "space_group": "Cmc2_1", "property": "band gap", "method": {"name": "HSE06, without phonons or spin–orbit coupling, but for the values that name the coupling", "program": "dft", "known_error": "In our tests HSE06 closed several narrow gaps, of up to 0.3 eV, and an optical one of 0.75 eV. A zero can also be false where the real crystal has a lower symmetry."}, "structure": {"cell": {"a": 3.678, "b": 15.651, "c": 6.791}, "sites": [["Pd", "4a", 0, 0.0241, 0], ["Pd", "4a", 0, 0.1639, 0.4436], ["Pd", "4a", 0, 0.3418, 0.6143], ["Pd", "4a", 0, 0.4233, 0.2098], ["Sb", "4a", 0, 0.1996, 0.8398], ["P", "4a", 0, 0.442, 0.8645]], "relaxed_in": "r²SCAN", "starting_structure": "a calculated one, made by putting other elements into a structure from the Materials Project or the Crystallography Open Database and relaxing it with the learned potential PET-OMat"}, "values": {"band_gap_eV": 0.0, "band_gap_with_spin_orbit_eV": 0.0}, "ground_state": {"method": "r²SCAN", "program": "dft", "energy_above_hull_meV_per_atom": 13, "band_gap_eV": 0.0, "band_gap_with_spin_orbit_eV": 0.0, "magnetic_order": "none"}, "notes_on_the_results": {"notes": ["When HSE06 is made self-consistent with spin–orbit coupling, there is still no gap."]}, "run_times": {"this_property": ["HSE06 single point with band energies (12 atoms, 80 k-points, bands at 11 k-points): 61 s on 16 vCPUs (Intel Xeon).", "r²SCAN+SOC single point with band energies (12 atoms, 160 k-points, with a search for the band edges over many further k-points): 2.1 min on 16 vCPUs (Intel Xeon).", "HSE06+SOC single point with band energies (12 atoms, 80 k-points, bands at 4 k-points): 10 min on 32 vCPUs (Intel Xeon).", "Together these used 6.2 vCPU-hours."]}}